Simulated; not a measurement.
{"formula": "Sn2GeTe3", "space_group": "P-3m1", "property": "spin–orbit splittings at the band edges", "method": {"name": "r²SCAN with spin–orbit coupling", "program": "dft", "known_error": "In our tests on 11 semiconductors with no atom heavier than tellurium, r²SCAN's split-off energies were typically 5% under the measured ones (in Carrier and Wei, arXiv:cond-mat/0403409), while its gaps are usually too narrow, and its spin splittings have had only one test against measurement (Sakano et al., arXiv:1205.3005)."}, "notes": ["The bands, and so the gap, were made self-consistent with spin–orbit coupling, with no atom moved.", "The crystal has an inversion, which with time reversal keeps every level twofold, so no band's spins are split.", "Coordinates of k are in the reciprocal axes of the conventional cell.", "The remaining notes are on the crystal's structure and ground state.", "The ground state's two gaps alone don't show whether spin–orbit coupling has inverted the bands."], "caution": "Some of these results are doubtful; see the notes after them.", "values": {"r²SCAN_gap_without_the_coupling_eV": 0.12, "r²SCAN_gap_with_the_coupling_eV": 0.05, "valence_top_at": "A", "conduction_bottom_at": "near k = (0, 0.48, 0.48)", "valence_spin_splitting_meV": 0, "valence_spin_splitting_coefficient_α_eV_Å": 0, "conduction_spin_splitting_meV": 0, "conduction_spin_splitting_coefficient_α_eV_Å": 0}, "structure": {"cell": {"a": 4.376, "c": 10.744}, "sites": [["Sn", "2d", "1/3", "2/3", 0.3258], ["Ge", "1a", 0, 0, 0], ["Te", "1b", 0, 0, 0.5], ["Te", "2d", "1/3", "2/3", 0.8475]], "relaxed_in": "r²SCAN+rVV10", "starting_structure": "a calculated one from the Materials Project"}, "ground_state": {"method": "r²SCAN+rVV10", "program": "dft", "energy_above_hull_meV_per_atom": 21, "magnetic_order": "none"}, "notes_on_the_results": {"notes": ["In so narrow a gap the coupling may have inverted the bands, which this calculation doesn't check.", "Without the coupling, the conduction edge at L has three levels within 49 meV. With it, the second pair of levels there lies 286 meV higher than the first, and the third 316 meV higher. The closest fit to one threefold level has a split-off energy of 299 meV. That doesn't count as a value, since the coupling may have carried them past the other edge.", "Without the coupling, the valence edge isn't a threefold level that lies clear of the other bands, so it gets no split-off energy.", "The remaining notes are on the crystal's structure and ground state.", "Learned potentials relaxed some other structures of this formula and put them higher, and DFT didn't calculate them, so one may still be lower.", "In r²SCAN+rVV10, a gap as narrow as this crystal's is often half the real one, or less."]}, "run_times": {"this_property": ["r²SCAN single point, 2 runs (6 atoms): 6 s (81 k-points) and 8 s (243 k-points) on 4 vCPUs (AMD EPYC).", "r²SCAN single point with band energies, 3 runs (6 atoms, 144 k-points): from 7 s (bands at 14 k-points) to 11 s (bands at 71 k-points) on 4 vCPUs (AMD EPYC), summing to 26 s.", "r²SCAN+SOC single point with band energies (6 atoms, 72 k-points, with a search for the band edges over many further k-points): 6 s on 16 vCPUs (AMD EPYC).", "Together these used 4.3 vCPU-minutes."]}}